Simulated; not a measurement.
{"formula": "LuScCCl2", "space_group": "P3m1", "property": "band gap", "method": {"name": "HSE06, without phonons or spin–orbit coupling, but for the values that name the coupling", "program": "dft", "known_error": "In our tests on 150 semiconductors to which it gave 1 to 4 eV, HSE06 missed the measured gap by 0.3 eV on average, and was up to about 1 eV too narrow in ionic ones."}, "values": {"band_gap_eV": 1.64, "gap_type": "indirect", "valence_top_at": "Γ", "conduction_bottom_at": "M", "least_direct_gap_eV": 1.91, "least_direct_gap_at": "M", "band_gap_with_spin_orbit_eV": 1.63}, "structure": {"cell": {"a": 3.503, "c": 8.963}, "sites": [["Lu", "1a", 0, 0, 0], ["Sc", "1b", "1/3", "2/3", 0.281], ["C", "1c", "2/3", "1/3", 0.1441], ["Cl", "1a", 0, 0, 0.4633], ["Cl", "1b", "1/3", "2/3", 0.8049]], "relaxed_in": "r²SCAN+rVV10", "starting_structure": "a calculated one from the Open Quantum Materials Database"}, "ground_state": {"method": "r²SCAN+rVV10", "program": "dft", "energy_above_hull_meV_per_atom": 9, "band_gap_eV": 1.09, "magnetic_order": "none"}, "notes_on_the_results": {"notes": ["The gap with spin–orbit coupling is HSE06's, less the 0.01 eV that the coupling takes from the gap in r²SCAN on this structure."]}, "run_times": {"this_property": ["HSE06 single point with band energies (5 atoms, 192 k-points, bands at 3 k-points): 25 s on 16 vCPUs (Intel Xeon).", "r²SCAN single point, 2 runs (5 atoms): 6 s (144 k-points) and 11 s (540 k-points) on 4 vCPUs (Intel Xeon).", "r²SCAN single point with band energies, 2 runs (5 atoms, 144 k-points): 5 s (bands at 8 k-points) and 10 s (bands at 69 k-points) on 4 vCPUs (Intel Xeon).", "r²SCAN+SOC single point with band energies (5 atoms, 144 k-points, with a search for the band edges over many further k-points): 18 s on 16 vCPUs (Intel Xeon).", "Together these used 14 vCPU-minutes.", "Of these, the runs added for a study of the band edges with spin–orbit coupling (methods run: r²SCAN, r²SCAN+SOC) used 6.9 vCPU-minutes.", "A calculation may also rest on runs that weren't added for it."]}}